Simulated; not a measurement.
{"formula": "Rb2HgAuI6", "space_group": "C2/m", "property": "refractive index and optical absorption", "method": {"name": "r²SCAN+rVV10 by independent particles, moved to HSE06's gap, without excitons, local fields, phonons or spin–orbit coupling", "program": "dft", "known_error": "We have no test on magnets, and in our tests on 54 other crystals with direct gaps over 1.2 eV, it missed the refractive index measured below the gap by 3% on average."}, "notes": ["The onsets share the error of HSE06's gap. We have no test on such magnets, and in our tests on 44 magnetic insulators of 3d metals HSE06 missed the measured gap by 0.7 eV on average.", "The remaining notes are on the crystal's structure and ground state.", "r²SCAN+rVV10 can choose the wrong magnetic order, or give one to a crystal that really has none."], "caution": "The crystal's structure or ground state is in some doubt; see the notes after the results.", "values": {"refractive_index_at_long_wavelengths": 2.88, "electronic_permittivity": 8.32, "refractive_index_at_589_nm": 2.68, "refractive_index_at_589_nm_by_polarisation": {"along b": 2.41, "at 58° from c": 2.53, "at 29° from a": 3.12}, "birefringence_at_long_wavelengths": 1.404, "birefringence_at_589_nm": 0.711, "abbe_number": null, "onset_of_direct_absorption_at_1_per_μm_eV": 0.79, "onset_above_band_gap_eV": 0.13, "onset_of_direct_absorption_at_10_per_μm_eV": 0.8, "direct_absorption_at_589_nm_per_μm": 19, "efficiency_of_an_ideal_solar_cell_0.5_μm_thick_by_direct_absorption_percent": 13.1}, "structure": {"cell": {"a": 13.155, "b": 7.94, "c": 9.018, "beta": 119.3}, "sites": [["Rb", "4i", 0.2191, 0, 0.7147], ["Hg", "2a", 0, 0, 0], ["Au", "2d", 0, 0.5, 0.5], ["I", "4i", 0.2319, 0, 0.134], ["I", "8j", 0.048, 0.2563, 0.3255]], "relaxed_in": "r²SCAN+rVV10", "starting_structure": "a calculated one from the Alexandria database"}, "ground_state": {"method": "r²SCAN+rVV10", "program": "dft", "energy_above_hull_meV_per_atom": 41, "magnetic_order": "antiferromagnetic"}, "notes_on_the_results": {"notes": ["Every transition is moved up by 0.46 eV, which makes the least direct gap 0.79 eV, as in HSE06. The band gap in HSE06 is 0.66 eV, and without phonons nothing is absorbed between the two.", "The transition across r²SCAN+rVV10's least direct gap is weak: its Kane energy 2|p|²/m is 0.03 eV, as a mean over polarisations. No transition at that point up to 3.0 eV higher has a mean Kane energy of 1 eV. But absorption is strong just above that gap, so the transition across the least direct gap doesn't describe the edge.", "Up to 8 eV, the mean ε₂, smoothed by 0.1 eV, has 5 peaks, of which the lowest in energy and the most prominent are 14 at 0.9 eV, 4.7 at 2.2 eV, 4.8 at 3.5 eV and 4.4 at 5.9 eV.", "Light of 589 nm lies above the direct gap, so the index there is the real part of a complex one, which we haven't tested and which can change fast with the wavelength. The mean index doesn't rise from 656 nm to 486, where it is 2.96 and 1.77, so it has no Abbe number.", "Sunlight (AM1.5G) offers 61.1 mA/cm² above the band gap of 0.66 eV, of which a film 500 nm thick on a mirror, with no reflection at its front, absorbs 37.8 by direct transitions. With only the radiative loss of a perfect absorber with that gap, a film's efficiency would be 13.1%. That is as uncertain as the absorption near the edge.", "The shift exceeds the gap that it corrects, so the strength of the absorption near the edge is uncertain. Where that absorption is strong, the index is uncertain too, even at long wavelengths. In a magnet one shift for all transitions is crude, and those within an ion's own shell, which colour many such crystals, are missing. Its magnetic order, with its orbitals, has less symmetry than the given structure, and so adds to any difference between polarisations. Domains, or warmth, would average that part out. If p, d or f levels of Hg, Au and I form a band edge, spin–orbit coupling mixes them, which can brighten a weak or forbidden transition, though not one that parity forbids.", "The remaining notes are on the crystal's structure and ground state.", "The ground state's band edges weren't searched for again with spin–orbit coupling, so its gap with that may be too wide.", "In r²SCAN+rVV10, a gap as narrow as this crystal's is often half the real one, or less."]}, "run_times": {"this_property": ["HSE06 single point with band energies, 2 runs (20 atoms, 12 k-points, spin-polarised): 2.8 min (bands at 8 k-points) and 3.0 min (bands at 7 k-points) on 32 vCPUs (Intel Xeon).", "r²SCAN+rVV10 single point with independent-particle optics (20 atoms, 128 k-points, 64-point k-mesh for the optics, 295 bands, k·p interpolation between the k-points, spin-polarised): 10 min on 16 vCPUs (Intel Xeon).", "r²SCAN+rVV10 single point with independent-particle optics (20 atoms, 128 k-points, 1 k-point for the optics, 28 empty bands, spin-polarised): 6.6 min on 16 vCPUs (Intel Xeon).", "Together these used 7.7 vCPU-hours."]}}